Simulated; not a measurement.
{"material": "WTeS on MoS₂", "family": "stacked monolayers of transition-metal dichalcogenides", "design": {"first": "MoS2", "second": "WTeS"}, "what": "The band offsets of one monolayer on another. The barrier for an electron is the second sheet's conduction edge less the first's, and for a hole the first's valence edge less the second's. Where a sheet's two faces are of different elements, the one named last faces the other sheet. A polar sheet's free structure may be given either way up. No sheet's stability was tested. Structures are Cartesian, in Å.", "method": "Each free sheet is relaxed in r²SCAN+rVV10 within its structure type, after a rough relaxation in PBEsol. Its band edges against the vacuum are HSE06's, with r²SCAN's shift by spin–orbit coupling. A slightly strained common cell, relaxed in r²SCAN+rVV10, adds the dipole that joining makes. It stands for a twisted or incommensurate stack, on which the spacing and binding depend. The sheets' mixing of states and screening of each other are left out, as are excitons, and an alloy is one ordered cell. All is in VASP, without spin polarisation.", "check_against_measurements": {"summary": "Five measured barriers for electrons, all between dichalcogenides of Mo, W or Pt, were missed by 0.07 eV on average, and the difference between two that share a sheet by 0.13 eV, against 0.29 for predicting no change. Three are differences of excitons' energies that neglect their binding, so are probably too small (Baranowski 2017, Catanzaro 2023, Zhao 2024), one is converted from a valence offset (Li 2021, with Goryca 2019's gaps), and the only one from tunnelling spectra was missed by 0.26 eV (Zhang 2025). No polar sheet, no sheet of Zr, Hf or Pd, and no gap or binding energy was checked.", "properties": {"barrier for electrons": {"bar": "missed, with only five measured junctions and four independent changes, where it asks for six of each (their error in a change was 0.13 eV, against 0.29 for predicting none)", "least_change_taken_as_resolved": "0.3 eV"}}, "failed": {"barrier for holes": "an error in a change of 1.12 eV, against a bar of 0.35 and 1.07 for predicting no change, mostly through three doubtful measurements among nine"}}, "caution": "Some of these results are doubtful; see the notes after them.", "first": {"name": "MoS2", "formula": "MoS2", "structure_type": "trigonal prisms, like MoS₂", "edges_against_the_facing_vacuum_eV": {"r2SCAN": {"valence": -6.111, "conduction": -4.344}, "HSE06": {"valence": -6.361, "conduction": -4.207}, "HSE06_with_spin_orbit_shift": {"valence": -6.286, "conduction": -4.212}}, "edges_in_this_cell's_zone": ["K", "K"], "gap_eV": 2.074, "least_direct_gap_eV": 2.074, "vacuum_rise_from_far_to_facing_side_eV": 0.0, "before_relaxing": {"symbols": ["S", "Mo", "S"], "cell": [[3.1571, 0.0, 0.0], [-1.57855, 2.734129, 0.0], [0.0, 0.0, 17.153204]], "positions": [[-0.0, 1.822753, 7.0], [0.0, 0.0, 8.576602], [-0.0, 1.822753, 10.153204]]}, "relaxed": {"symbols": ["S", "Mo", "S"], "cell": [[3.174149, 0.0, 0.0], [-1.587075, 2.748894, 0.0], [0.0, 0.0, 17.111484]], "positions": [[-0.0, 1.832596, 7.0], [-0.0, 0.0, 8.555742], [-0.0, 1.832596, 10.111484]]}}, "second": {"name": "WTeS", "formula": "WTeS", "structure_type": "trigonal prisms, like MoS₂", "edges_against_the_facing_vacuum_eV": {"r2SCAN": {"valence": -5.868, "conduction": -4.512}, "HSE06": {"valence": -6.12, "conduction": -4.383}, "HSE06_with_spin_orbit_shift": {"valence": -6.078, "conduction": -4.428}}, "edges_in_this_cell's_zone": ["0.06 Å⁻¹ from Γ", "K"], "gap_eV": 1.649, "least_direct_gap_eV": 1.746, "vacuum_rise_from_far_to_facing_side_eV": 1.481, "before_relaxing": {"symbols": ["S", "W", "Te"], "cell": [[3.1702, 0.0, 0.0], [-1.5851, 2.745474, 0.0], [0.0, 0.0, 17.635568]], "positions": [[0.0, 1.830316, 7.0], [0.0, 0.0, 8.583144], [0.0, 1.830316, 10.635568]]}, "relaxed": {"symbols": ["S", "W", "Te"], "cell": [[3.349885, 0.0, 0.0], [-1.674943, 2.901086, 0.0], [0.0, 0.0, 17.371237]], "positions": [[-0.0, 1.934057, 7.0], [-0.0, 0.0, 8.476005], [-0.0, 1.934057, 10.371237]]}}, "alignment": "type I, with both carriers lowest in WTeS", "barriers_from_first_into_second_eV": {"electron": -0.218, "hole": -0.206}, "stack": {"principal_strains": [[0.007, 0.007], [-0.0069, -0.0069]], "spacing_A": 3.377, "rigid_binding_meV_per_A2": 17.79, "rise_of_second_sheet_by_the_dipole_eV": -0.002, "before_relaxing": {"symbols": ["S", "Mo", "S", "S", "Mo", "S", "S", "Mo", "S", "S", "Mo", "S", "S", "Mo", "S", "S", "Mo", "S", "S", "Mo", "S", "S", "Mo", "S", "S", "Mo", "S", "S", "Mo", "S", "S", "Mo", "S", "S", "Mo", "S", "S", "Mo", "S", "S", "W", "Te", "S", "W", "Te", "S", "W", "Te", "S", "W", "Te", "S", "W", "Te", "S", "W", "Te", "S", "W", "Te", "S", "W", "Te", "S", "W", "Te", "S", "W", "Te", "S", "W", "Te", "S", "W", "Te"], "cell": [[11.524727, 0.0, 0.0], [-5.762364, 9.980707, 0.0], [0.0, 0.0, 23.884721]], "positions": [[-1.329777, 7.933382, 7.0], [-2.659553, 9.21296, 8.555742], [-1.329777, 7.933382, 10.111484], [1.773035, 7.165635, 7.0], [0.443259, 8.445213, 8.555742], [1.773035, 7.165635, 10.111484], [4.875846, 6.397889, 7.0], [3.54607, 7.677467, 8.555742], [4.875846, 6.397889, 10.111484], [7.978657, 5.630142, 7.0], [6.648881, 6.90972, 8.555742], [7.978657, 5.630142, 10.111484], [-0.443259, 4.862395, 7.0], [-1.773035, 6.141973, 8.555742], [-0.443259, 4.862395, 10.111484], [2.659552, 4.094649, 7.0], [1.329776, 5.374227, 8.555742], [2.659552, 4.094649, 10.111484], [5.762363, 3.326902, 7.0], [4.432587, 4.60648, 8.555742], [5.762363, 3.326902, 10.111484], [8.865174, 2.559155, 7.0], [7.535398, 3.838733, 8.555742], [8.865174, 2.559155, 10.111484], [0.443258, 1.791409, 7.0], [-0.886518, 3.070987, 8.555742], [0.443258, 1.791409, 10.111484], [3.54607, 1.023662, 7.0], [2.216294, 2.30324, 8.555742], [3.54607, 1.023662, 10.111484], [6.648881, 0.255915, 7.0], [5.319105, 1.535493, 8.555742], [6.648881, 0.255915, 10.111484], [3.989328, 9.468875, 7.0], [8.421916, 0.767747, 8.555742], [3.989328, 9.468875, 10.111484], [-4.432588, 8.701129, 7.0], [0.0, 0.0, 8.555742], [-4.432588, 8.701129, 10.111484], [7.993151, 0.17, 13.513484], [8.953545, 1.833451, 14.989489], [7.993151, 0.17, 16.884721], [5.111969, 5.160354, 13.513484], [6.072363, 6.823804, 14.989489], [5.111969, 5.160354, 16.884721], [5.111969, 1.833452, 13.513484], [6.072363, 3.496902, 14.989489], [5.111969, 1.833452, 16.884721], [-0.650394, 8.487256, 13.513484], [6.072364, 0.17, 14.989489], [-0.650394, 8.487256, 16.884721], [2.230788, 6.823805, 13.513484], [3.191182, 8.487256, 14.989489], [2.230788, 6.823805, 16.884721], [2.230788, 3.496903, 13.513484], [3.191182, 5.160353, 14.989489], [2.230788, 3.496903, 16.884721], [2.230788, 0.17, 13.513484], [3.191182, 1.833451, 14.989489], [2.230788, 0.17, 16.884721], [-0.650394, 5.160354, 13.513484], [0.31, 6.823804, 14.989489], [-0.650394, 5.160354, 16.884721], [-0.650394, 1.833452, 13.513484], [0.31, 3.496902, 14.989489], [-0.650394, 1.833452, 16.884721], [5.111969, 8.487256, 13.513484], [0.31, 0.17, 14.989489], [5.111969, 8.487256, 16.884721], [-3.531576, 6.823805, 13.513484], [-2.571182, 8.487256, 14.989489], [-3.531576, 6.823805, 16.884721], [7.993151, 3.496903, 13.513484], [-2.571182, 5.160353, 14.989489], [7.993151, 3.496903, 16.884721]]}, "relaxed": {"symbols": ["S", "Mo", "S", "S", "Mo", "S", "S", "Mo", "S", "S", "Mo", "S", "S", "Mo", "S", "S", "Mo", "S", "S", "Mo", "S", "S", "Mo", "S", "S", "Mo", "S", "S", "Mo", "S", "S", "Mo", "S", "S", "Mo", "S", "S", "Mo", "S", "S", "W", "Te", "S", "W", "Te", "S", "W", "Te", "S", "W", "Te", "S", "W", "Te", "S", "W", "Te", "S", "W", "Te", "S", "W", "Te", "S", "W", "Te", "S", "W", "Te", "S", "W", "Te", "S", "W", "Te"], "cell": [[11.524727, 0.0, 0.0], [-5.762364, 9.980707, 0.0], [0.0, 0.0, 23.863114]], "positions": [[-1.329895, 7.931986, 7.000436], [-2.6602, 9.213117, 8.549951], [-1.332352, 7.930757, 10.09609], [1.771856, 7.166348, 7.000165], [0.441781, 8.44572, 8.548427], [1.769787, 7.16817, 10.093341], [4.876317, 6.398392, 7.000727], [3.545974, 7.678137, 8.54925], [4.874535, 6.399986, 10.099281], [7.979243, 5.630124, 7.000671], [6.649173, 6.909942, 8.550366], [7.978706, 5.626991, 10.099032], [-0.441974, 4.863077, 7.0], [-1.77344, 6.141097, 8.548314], [-0.441482, 4.860131, 10.091651], [2.659431, 4.095201, 7.000271], [1.330277, 5.374702, 8.54723], [2.661727, 4.097468, 10.094896], [5.762428, 3.326977, 7.001643], [4.433741, 4.607342, 8.549444], [5.763309, 3.327315, 10.103877], [8.865445, 2.558575, 7.000708], [7.535753, 3.83794, 8.54989], [8.866724, 2.557531, 10.099807], [0.442031, 1.790661, 7.000635], [-0.885987, 3.069817, 8.548348], [0.44646, 1.79168, 10.097894], [3.54546, 1.023767, 7.000835], [2.216849, 2.303524, 8.549136], [3.547451, 1.024231, 10.101031], [6.648504, 0.25548, 7.000741], [5.318844, 1.536052, 8.550088], [6.646788, 0.256398, 10.100658], [3.990605, 9.46799, 7.000854], [8.421663, 0.767136, 8.549735], [3.988027, 9.470178, 10.100521], [-4.432517, 8.702553, 7.000955], [0.00015, -0.000294, 8.550739], [-4.432572, 8.700658, 10.101308], [7.994458, 0.170786, 13.472779], [8.952783, 1.833997, 14.958017], [7.993198, 0.1698, 16.86257], [5.112672, 5.157283, 13.47338], [6.071676, 6.823641, 14.956821], [5.111822, 5.160472, 16.86257], [5.113, 1.833071, 13.471529], [6.071788, 3.496432, 14.958227], [5.111875, 1.833381, 16.862559], [-0.646817, 8.490169, 13.476575], [6.073039, 0.170605, 14.95832], [-0.650459, 8.486917, 16.862764], [2.233786, 6.821641, 13.479731], [3.191829, 8.487717, 14.957607], [2.230617, 6.823709, 16.862997], [2.22921, 3.493882, 13.477968], [3.191278, 5.159094, 14.958454], [2.230675, 3.497049, 16.862904], [2.230889, 0.17069, 13.472209], [3.191188, 1.832224, 14.957855], [2.230767, 0.169919, 16.862384], [-0.651811, 5.16245, 13.481259], [0.310154, 6.824356, 14.958864], [-0.650265, 5.160322, 16.863114], [-0.653979, 1.833904, 13.47472], [0.308905, 3.496393, 14.958299], [-0.650239, 1.833521, 16.862563], [5.112796, 8.486199, 13.472213], [0.309566, 0.1699, 14.956475], [5.111929, 8.487214, 16.862339], [-3.531002, 6.826082, 13.473805], [-2.571414, 8.4875, 14.9572], [-3.531521, 6.823716, 16.862489], [7.991213, 3.498384, 13.473022], [-2.572829, 5.16091, 14.958229], [7.993311, 3.496943, 16.862597]]}}, "notes_on_the_results": {"warnings": ["One barrier is too near zero for this method to settle the type of alignment."]}, "run_times": ["r²SCAN+rVV10 relaxation of a free sheet in VASP, on 10×10 k-points, 2 runs (3 atoms): 214 to 247 s each on 16 vCPUs (AMD EPYC, Intel Xeon).", "r²SCAN and HSE06 bands of a free sheet in VASP, on 18×18 k-points, 2 runs (3 atoms): 207 to 421 s each on 16 vCPUs (AMD EPYC).", "r²SCAN bands of a free sheet with spin–orbit coupling in VASP, on 36×36 k-points, 2 runs (3 atoms): 238 to 406 s each on 16 vCPUs (AMD EPYC, Intel Xeon).", "r²SCAN+rVV10 search for the stack's spacing in VASP, on 2×2 k-points (75 atoms): 1,061 s on 60 vCPUs (AMD EPYC).", "r²SCAN+rVV10 relaxation of the stack in VASP, on 2×2 k-points (75 atoms): 1,810 s on 60 vCPUs (AMD EPYC).", "r²SCAN+rVV10 energy and dipole of the stack in VASP, on 2×2 k-points (75 atoms): 1,214 s on 60 vCPUs (AMD EPYC).", "r²SCAN+rVV10 energy and dipole of the stack's lower sheet in VASP, on 2×2 k-points (39 atoms): 453 s on 60 vCPUs (AMD EPYC).", "r²SCAN+rVV10 energy and dipole of the stack's upper sheet in VASP, on 2×2 k-points (36 atoms): 3,269 s on 60 vCPUs (AMD EPYC)."]}